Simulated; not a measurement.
{"formula": "WCr", "space_group": "Imma", "property": "magnetic ground state among collinear orders", "method": {"name": "r²SCAN", "program": "dft", "known_error": "On metals of V to Ni other than oxides and halides in our tests, it told rightly whether a magnet has a net moment or is an antiferromagnet in 82 of 96, made strong magnets' net moments 14% too large on average, and gave moments to 13 of 22 that have no magnetic order. Its competing phases and elements may have used any of our builds. Put on one zero, their energies agreed within 0.13 meV per atom in nine of ten, but about one magnetic run in fifty ended in another state."}, "notes": ["The moments are spins alone, and a site's is that within a sphere whose radius is about 0.4 of its atom's shortest bond.", "The values with spin–orbit coupling rest on a further run, with no atom moved and the spins started along c. All the others leave it out.", "r²SCAN puts the magnetic metals Cr, Fe and Co too low in energy beside many of their compounds, so one that has been made can seem unstable, most of all where that element is among its competing phases.", "Plain r²SCAN's moments in the antiferromagnetic metals that we tested were about right where the measured ones are large, but 1 to 2 μB too high where those are about 2 μB or less. Plain r²SCAN also gives moments, small or large, to many metals that have no magnetic order."], "caution": "Some of these results are doubtful; see the notes after them.", "values": {"magnetic_order": "antiferromagnetic", "kind_of_order_is_decided_in_this_method": true, "net_moment_μB_per_formula_unit": 0.0, "site_moments_μB": {"W": [0.41, -0.41], "Cr": [1.15, -1.15]}, "with_spin_orbit": {"sizes_of_spin_moments_μB": {"W": 0.41, "Cr": 1.15}}, "without_it_on_the_same_k_points": {"sizes_of_spin_moments_μB": {"W": 0.42, "Cr": 1.16}}, "list_of_orders": [{"order": "the ground state's order (spins opposed in all of the Cr–Cr pairs at 2.58 Å)", "energy_meV_per_magnetic_atom": -21}, {"order": "no moments", "energy_meV_per_magnetic_atom": 0}]}, "structure": {"cell": {"a": 3.036, "b": 4.277, "c": 8.588}, "sites": [["W", "4e", 0, 0.25, 0.1234], ["Cr", "4e", 0, 0.25, 0.625]], "relaxed_in": "r²SCAN", "starting_structure": "a calculated one from the Alexandria database"}, "ground_state": {"method": "r²SCAN", "program": "dft", "energy_above_hull_meV_per_atom": 183}, "notes_on_the_results": {"notes": ["By their coarse meshes of k-points, the list's energies can be several meV off.", "Another structure of this formula, one from Alexandria in space group Pm-3m, lies 39 meV per atom below the crystal.", "Spins are opposed in all of the Cr–Cr pairs at 2.63 Å and in none at 3.03 Å. The spins form alternating (100) layers, 1.5 Å apart.", "This is the lowest state found from 16 collinear starts. The list's distances and energies, per Cr, are from rougher runs with fewer k-points, on the structure relaxed from parallel spins. With the two compared states relaxed and with the full k-points, this state lies 27 meV per Cr below the state without moments."]}}